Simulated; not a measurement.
{"material": "amorphous Y₀.₆Dy₀.₄O₁.₂₉N₀.₁₄ on GaN", "family": "amorphous insulators on GaN and silicon carbide", "design": {"channel": "GaN", "host": "Y", "guest": "Dy", "share": 0.4, "nitrogen": 0.1}, "what": "one periodic stack of partly crystallised Y₀.₆Dy₀.₄O₁.₂₉N₀.₁₄ and GaN(0001), with two interfaces", "formula": "Dy17Ga120Y26H18N127O63", "method": "Quenched from the melt with the learned potential PET-MAD, and partly relaxed in r²SCAN (our DFT code) with the channel's inner planes held. The barriers use this stack's line-up, HSE06 edges for the channel, and dielectric-dependent PBE0 edges for the vibrating glass. The channel is two mirrored halves, whose backs are capped with hydrogen and face each other across a gap.", "check_against_measurements": {"summary": "Barriers for holes were compared with 18 photoemission values from three groups, mostly of simple oxides on GaN. A change of insulator within one group's values was 0.63 eV off, against 1.03 eV for predicting no change, but among the metal oxides alone it was hardly better than predicting no change. Barriers for electrons failed the same check (1.6 eV off, no better than no change), and oxynitrides, the interface's own dipole and the other properties are unchecked.", "properties": {"barrier for holes": {"bar": "missed, with an error in a change of 0.63 eV, where 0.5 was allowed and predicting no change gives 1.03", "least_change_taken_as_resolved": "0.65 eV"}}, "failed": {"barrier for electrons": "an error in a change of 1.63 eV, against a bar of 0.50 and 1.60 for predicting no change"}}, "known_limit": "Against 12 measured cases on GaN and SiC, ten of this method's conduction edges were within about 0.8 eV, as often high as low. MgO's was about 3 eV too low, and that of an oxide of Al and Ti 1.5 eV too high. So a change in the barrier for electrons between insulators was no better than predicting none. Where our DFT code holds a lanthanide's 4f shell in the core, it uses pslibrary's PAW files with an added f projector. That projector was set by agreement with VASP, so a repeat in VASP isn't wholly independent.", "caveats": ["The learned potential treated Dy as Y. DFT has Dy with its 4f shell in the core, so the edges leave out any 4f levels.", "By our own rule, a cell is partly crystallised if its cations' strongest Bragg peak is over half a perfect crystal's. Glassy ones have 0.15 to 0.4 of it, and some lie between.", "The hybrid's gaps of these glasses can miss those of real films by about 2 eV either way. Silica's is 9.9 eV against a measured 8.9 (Afanas'ev and Stesmans, 2000), and MgO's barriers on GaN are 2.3 eV for holes and 0.1 for electrons, against a measured 1.2 and 2.8 (Supardan and colleagues, 2019)."], "quench_ps": 13.8, "partly_crystallised": true, "strongest_bragg_peak_of_the_cations": 0.657, "barriers_ev": {"electrons": 1.316, "holes": -0.385}, "r2scan_gap_at_one_k_point_ev": 1.307, "largest_force_left_ev_angstrom": 0.121, "structure_from_learned_potential": {"lattice_angstrom": [[9.567, 5.524, 0.0], [-9.567, 5.524, 0.0], [0.0, 0.0, 46.525]], "sites_fractional": [["Ga", 0.9904, 0.5116, 0.6015], ["Ga", 0.1856, 0.8426, 0.6054], ["Ga", 0.9978, 0.989, 0.6049], ["Ga", 0.1662, 0.3319, 0.6053], ["Ga", 0.3284, 0.654, 0.6045], ["Ga", 0.3349, 0.1748, 0.6041], ["Ga", 0.5187, 0.5045, 0.605], ["Ga", 0.6675, 0.8313, 0.5943], ["Ga", 0.509, 0.9916, 0.6061], ["Ga", 0.6582, 0.3149, 0.6032], ["Ga", 0.847, 0.6547, 0.6032], ["Ga", 0.8383, 0.17, 0.6023], ["N", 0.1706, 0.6701, 0.5897], ["N", 0.3475, 0.0091, 0.5909], ["N", 0.159, 0.1615, 0.5904], ["N", 0.3399, 0.4936, 0.591], ["N", 0.4944, 0.821, 0.5887], ["N", 0.5028, 0.3337, 0.589], ["N", 0.683, 0.6709, 0.5887], ["N", 0.8373, 0.9995, 0.5892], ["N", 0.667, 0.1557, 0.5887], ["N", 0.8182, 0.4844, 0.5862], ["N", 0.0089, 0.8292, 0.5907], ["N", 0.0051, 0.3437, 0.5903], ["Ga", 0.1675, 0.6678, 0.5476], ["Ga", 0.3357, 0.0018, 0.5484], ["Ga", 0.166, 0.1664, 0.548], ["Ga", 0.3343, 0.4988, 0.5484], ["Ga", 0.4967, 0.8323, 0.5465], ["Ga", 0.5006, 0.3333, 0.5475], ["Ga", 0.6682, 0.6644, 0.5463], ["Ga", 0.8363, 0.0022, 0.5465], ["Ga", 0.666, 0.1654, 0.5473], ["Ga", 0.831, 0.4976, 0.5457], ["Ga", 0.0016, 0.833, 0.548], ["Ga", 0.0017, 0.3356, 0.5478], ["N", 0.0, 0.5, 0.5335], ["N", 0.1667, 0.8333, 0.5335], ["N", 0.0, 0.0, 0.5335], ["N", 0.1667, 0.3333, 0.5335], ["N", 0.3333, 0.6667, 0.5335], ["N", 0.3333, 0.1667, 0.5335], ["N", 0.5, 0.5, 0.5335], ["N", 0.6667, 0.8333, 0.5335], ["N", 0.5, 0.0, 0.5335], ["N", 0.6667, 0.3333, 0.5335], ["N", 0.8333, 0.6667, 0.5335], ["N", 0.8333, 0.1667, 0.5335], ["Ga", 0.0, 0.5, 0.4914], ["Ga", 0.1667, 0.8333, 0.4914], ["Ga", 0.0, 0.0, 0.4914], ["Ga", 0.1667, 0.3333, 0.4914], ["Ga", 0.3333, 0.6667, 0.4914], ["Ga", 0.3333, 0.1667, 0.4914], ["Ga", 0.5, 0.5, 0.4914], ["Ga", 0.6667, 0.8333, 0.4914], ["Ga", 0.5, 0.0, 0.4914], ["Ga", 0.6667, 0.3333, 0.4914], ["Ga", 0.8333, 0.6667, 0.4914], ["Ga", 0.8333, 0.1667, 0.4914], ["N", 0.1667, 0.6667, 0.4777], ["N", 0.3333, 1.0, 0.4777], ["N", 0.1667, 0.1667, 0.4777], ["N", 0.3333, 0.5, 0.4777], ["N", 0.5, 0.8333, 0.4777], ["N", 0.5, 0.3333, 0.4777], ["N", 0.6667, 0.6667, 0.4777], ["N", 0.8333, 1.0, 0.4777], ["N", 0.6667, 0.1667, 0.4777], ["N", 0.8333, 0.5, 0.4777], ["N", 0.0, 0.8333, 0.4777], ["N", 1.0, 0.3333, 0.4777], ["Ga", 0.1667, 0.6667, 0.4356], ["Ga", 0.3333, 1.0, 0.4356], ["Ga", 0.1667, 0.1667, 0.4356], ["Ga", 0.3333, 0.5, 0.4356], ["Ga", 0.5, 0.8333, 0.4356], ["Ga", 0.5, 0.3333, 0.4356], ["Ga", 0.6667, 0.6667, 0.4356], ["Ga", 0.8333, 1.0, 0.4356], ["Ga", 0.6667, 0.1667, 0.4356], ["Ga", 0.8333, 0.5, 0.4356], ["Ga", 0.0, 0.8333, 0.4356], ["Ga", 1.0, 0.3333, 0.4356], ["N", 0.0, 0.5, 0.4218], ["N", 0.1667, 0.8333, 0.4218], ["N", 0.0, 0.0, 0.4218], ["N", 0.1667, 0.3333, 0.4218], ["N", 0.3333, 0.6667, 0.4218], ["N", 0.3333, 0.1667, 0.4218], ["N", 0.5, 0.5, 0.4218], ["N", 0.6667, 0.8333, 0.4218], ["N", 0.5, 0.0, 0.4218], ["N", 0.6667, 0.3333, 0.4218], ["N", 0.8333, 0.6667, 0.4218], ["N", 0.8333, 0.1667, 0.4218], ["Ga", 0.0, 0.5, 0.3798], ["Ga", 0.1667, 0.8333, 0.3798], ["Ga", 0.0, 0.0, 0.3798], ["Ga", 0.1667, 0.3333, 0.3798], ["Ga", 0.3333, 0.6667, 0.3798], ["Ga", 0.3333, 0.1667, 0.3798], ["Ga", 0.5, 0.5, 0.3798], ["Ga", 0.6667, 0.8333, 0.3798], ["Ga", 0.5, 0.0, 0.3798], ["Ga", 0.6667, 0.3333, 0.3798], ["Ga", 0.8333, 0.6667, 0.3798], ["Ga", 0.8333, 0.1667, 0.3798], ["N", 0.1667, 0.6667, 0.366], ["N", 0.3333, 1.0, 0.366], ["N", 0.1667, 0.1667, 0.366], ["N", 0.3333, 0.5, 0.366], ["N", 0.5, 0.8333, 0.366], ["N", 0.5, 0.3333, 0.366], ["N", 0.6667, 0.6667, 0.366], ["N", 0.8333, 1.0, 0.366], ["N", 0.6667, 0.1667, 0.366], ["N", 0.8333, 0.5, 0.366], ["N", 0.0, 0.8333, 0.366], ["N", 1.0, 0.3333, 0.366], ["H", 0.3333, 1.0, 0.3441], ["H", 0.1667, 0.1667, 0.3441], ["H", 0.3333, 0.5, 0.3441], ["H", 0.5, 0.8333, 0.3441], ["H", 0.6667, 0.6667, 0.3441], ["H", 0.6667, 0.1667, 0.3441], ["H", 0.8333, 0.5, 0.3441], ["H", 0.0, 0.8333, 0.3441], ["H", 1.0, 0.3333, 0.3441], ["Ga", 0.9998, 0.5132, 0.9962], ["Ga", 0.1809, 0.8381, 0.9997], ["Ga", 0.993, 0.9922, 0.9998], ["Ga", 0.1761, 0.3636, 0.9969], ["Ga", 0.3187, 0.6489, 0.9986], ["Ga", 0.3258, 0.1821, 0.9995], ["Ga", 0.5052, 0.5048, 0.0091], ["Ga", 0.6635, 0.8498, 0.9993], ["Ga", 0.5003, 0.0082, 0.9971], ["Ga", 0.6653, 0.3299, 0.9986], ["Ga", 0.8391, 0.6727, 0.0056], ["Ga", 0.8535, 0.1791, 0.0], ["N", 0.1647, 0.6673, 0.0144], ["N", 0.3377, 0.0163, 0.0125], ["N", 0.155, 0.1744, 0.012], ["N", 0.3415, 0.5027, 0.0177], ["N", 0.4867, 0.831, 0.0117], ["N", 0.5023, 0.3358, 0.0145], ["N", 0.6719, 0.6789, 0.0116], ["N", 0.8342, 0.0036, 0.0145], ["N", 0.674, 0.1671, 0.0123], ["N", 0.828, 0.5004, 0.0132], ["N", 0.0088, 0.8345, 0.0144], ["N", 0.0071, 0.3519, 0.0137], ["Ga", 0.1657, 0.6658, 0.0555], ["Ga", 0.3346, 0.0023, 0.055], ["Ga", 0.1647, 0.1686, 0.0546], ["Ga", 0.3314, 0.4998, 0.0582], ["Ga", 0.4963, 0.8325, 0.0546], ["Ga", 0.5001, 0.3307, 0.0567], ["Ga", 0.6682, 0.6702, 0.0572], ["Ga", 0.834, 0.0014, 0.056], ["Ga", 0.6677, 0.1656, 0.0548], ["Ga", 0.8336, 0.498, 0.0558], ["Ga", 0.0036, 0.8354, 0.0566], ["Ga", 0.0017, 0.3364, 0.0552], ["N", 0.0, 0.5, 0.0696], ["N", 0.1667, 0.8333, 0.0696], ["N", 0.0, 0.0, 0.0696], ["N", 0.1667, 0.3333, 0.0696], ["N", 0.3333, 0.6667, 0.0696], ["N", 0.3333, 0.1667, 0.0696], ["N", 0.5, 0.5, 0.0696], ["N", 0.6667, 0.8333, 0.0696], ["N", 0.5, 0.0, 0.0696], ["N", 0.6667, 0.3333, 0.0696], ["N", 0.8333, 0.6667, 0.0696], ["N", 0.8333, 0.1667, 0.0696], ["Ga", 0.0, 0.5, 0.1116], ["Ga", 0.1667, 0.8333, 0.1116], ["Ga", 0.0, 0.0, 0.1116], ["Ga", 0.1667, 0.3333, 0.1116], ["Ga", 0.3333, 0.6667, 0.1116], ["Ga", 0.3333, 0.1667, 0.1116], ["Ga", 0.5, 0.5, 0.1116], ["Ga", 0.6667, 0.8333, 0.1116], ["Ga", 0.5, 0.0, 0.1116], ["Ga", 0.6667, 0.3333, 0.1116], ["Ga", 0.8333, 0.6667, 0.1116], ["Ga", 0.8333, 0.1667, 0.1116], ["N", 0.1667, 0.6667, 0.1254], ["N", 0.3333, 1.0, 0.1254], ["N", 0.1667, 0.1667, 0.1254], ["N", 0.3333, 0.5, 0.1254], ["N", 0.5, 0.8333, 0.1254], ["N", 0.5, 0.3333, 0.1254], ["N", 0.6667, 0.6667, 0.1254], ["N", 0.8333, 1.0, 0.1254], ["N", 0.6667, 0.1667, 0.1254], ["N", 0.8333, 0.5, 0.1254], ["N", 0.0, 0.8333, 0.1254], ["N", 1.0, 0.3333, 0.1254], ["Ga", 0.1667, 0.6667, 0.1675], ["Ga", 0.3333, 1.0, 0.1675], ["Ga", 0.1667, 0.1667, 0.1675], ["Ga", 0.3333, 0.5, 0.1675], ["Ga", 0.5, 0.8333, 0.1675], ["Ga", 0.5, 0.3333, 0.1675], ["Ga", 0.6667, 0.6667, 0.1675], ["Ga", 0.8333, 1.0, 0.1675], ["Ga", 0.6667, 0.1667, 0.1675], ["Ga", 0.8333, 0.5, 0.1675], ["Ga", 0.0, 0.8333, 0.1675], ["Ga", 1.0, 0.3333, 0.1675], ["N", 0.0, 0.5, 0.1812], ["N", 0.1667, 0.8333, 0.1812], ["N", 0.0, 0.0, 0.1812], ["N", 0.1667, 0.3333, 0.1812], ["N", 0.3333, 0.6667, 0.1812], ["N", 0.3333, 0.1667, 0.1812], ["N", 0.5, 0.5, 0.1812], ["N", 0.6667, 0.8333, 0.1812], ["N", 0.5, 0.0, 0.1812], ["N", 0.6667, 0.3333, 0.1812], ["N", 0.8333, 0.6667, 0.1812], ["N", 0.8333, 0.1667, 0.1812], ["Ga", 0.0, 0.5, 0.2233], ["Ga", 0.1667, 0.8333, 0.2233], ["Ga", 0.0, 0.0, 0.2233], ["Ga", 0.1667, 0.3333, 0.2233], ["Ga", 0.3333, 0.6667, 0.2233], ["Ga", 0.3333, 0.1667, 0.2233], ["Ga", 0.5, 0.5, 0.2233], ["Ga", 0.6667, 0.8333, 0.2233], ["Ga", 0.5, 0.0, 0.2233], ["Ga", 0.6667, 0.3333, 0.2233], ["Ga", 0.8333, 0.6667, 0.2233], ["Ga", 0.8333, 0.1667, 0.2233], ["N", 0.1667, 0.6667, 0.237], ["N", 0.3333, 1.0, 0.237], ["N", 0.1667, 0.1667, 0.237], ["N", 0.3333, 0.5, 0.237], ["N", 0.5, 0.8333, 0.237], ["N", 0.5, 0.3333, 0.237], ["N", 0.6667, 0.6667, 0.237], ["N", 0.8333, 1.0, 0.237], ["N", 0.6667, 0.1667, 0.237], ["N", 0.8333, 0.5, 0.237], ["N", 0.0, 0.8333, 0.237], ["N", 1.0, 0.3333, 0.237], ["H", 0.3333, 1.0, 0.259], ["H", 0.1667, 0.1667, 0.259], ["H", 0.3333, 0.5, 0.259], ["H", 0.5, 0.8333, 0.259], ["H", 0.6667, 0.6667, 0.259], ["H", 0.6667, 0.1667, 0.259], ["H", 0.8333, 0.5, 0.259], ["H", 0.0, 0.8333, 0.259], ["H", 1.0, 0.3333, 0.259], ["O", 0.9223, 0.2092, 0.9618], ["O", 0.1701, 0.9327, 0.704], ["Y", 0.0446, 0.4193, 0.9313], ["Dy", 0.7241, 0.4797, 0.6642], ["O", 0.0698, 0.492, 0.8825], ["N", 0.2831, 0.9468, 0.835], ["Y", 0.8534, 0.3542, 0.7329], ["Y", 0.1604, 0.7472, 0.732], ["Y", 0.1791, 0.364, 0.8668], ["Dy", 0.9898, 0.1371, 0.669], ["Dy", 0.8353, 0.7024, 0.8582], ["O", 0.4606, 0.6884, 0.7868], ["Y", 0.0904, 0.8508, 0.8033], ["O", 0.2374, 0.8906, 0.6447], ["O", 0.7887, 0.9848, 0.8126], ["N", 0.2471, 0.5199, 0.9657], ["O", 0.5855, 0.9439, 0.9025], ["O", 0.4005, 0.4753, 0.8799], ["O", 0.2252, 0.8282, 0.9621], ["Y", 0.4165, 0.1548, 0.9338], ["O", 0.6927, 0.83, 0.7489], ["Y", 0.0681, 0.1236, 0.937], ["O", 0.4019, 0.7718, 0.8497], ["O", 0.8538, 0.3798, 0.8178], ["Dy", 0.3371, 0.1009, 0.6762], ["Dy", 0.2229, 0.1876, 0.7409], ["Dy", 0.3768, 0.1196, 0.7986], ["O", 0.1773, 0.0205, 0.9184], ["O", 0.8655, 0.7029, 0.8099], ["O", 0.4734, 0.0305, 0.6917], ["O", 0.6258, 0.5554, 0.7709], ["N", 0.9391, 0.5829, 0.6381], ["O", 0.8357, 0.6777, 0.9303], ["Y", 0.8378, 0.0368, 0.7339], ["Y", 0.0529, 0.1528, 0.8133], ["Dy", 0.56, 0.3854, 0.7377], ["O", 0.4279, 0.1399, 0.8864], ["O", 0.5452, 0.9466, 0.6429], ["O", 0.2854, 0.8174, 0.9031], ["Y", 0.3715, 0.8019, 0.6739], ["Y", 0.3756, 0.4492, 0.931], ["Dy", 0.6926, 0.1371, 0.6735], ["N", 0.1643, 0.3245, 0.9153], ["O", 0.658, 0.8941, 0.9616], ["O", 0.7033, 0.1227, 0.7286], ["O", 0.1368, 0.6667, 0.6877], ["O", 0.5213, 0.0235, 0.7889], ["N", 0.5792, 0.5493, 0.6438], ["Y", 0.4783, 0.6629, 0.739], ["Y", 0.1744, 0.7008, 0.8633], ["O", 0.6992, 0.3363, 0.7666], ["O", 0.2499, 0.8699, 0.7712], ["Y", 0.49, 0.3471, 0.8669], ["O", 0.4139, 0.1689, 0.7501], ["O", 0.5057, 0.0257, 0.9564], ["O", 0.9655, 0.5367, 0.9577], ["O", 0.1524, 0.3403, 0.6464], ["Y", 0.5168, 0.6893, 0.8721], ["Y", 0.7459, 0.4557, 0.926], ["O", 0.9568, 0.9244, 0.9625], ["Dy", 0.7386, 0.1522, 0.8016], ["O", 0.0445, 0.1309, 0.714], ["O", 0.3771, 0.7891, 0.7271], ["N", 0.1572, 0.074, 0.7849], ["Y", 0.1825, 0.0157, 0.8695], ["Y", 0.4745, 0.9884, 0.8684], ["Dy", 0.7022, 0.7692, 0.7944], ["O", 0.7744, 0.9843, 0.6871], ["O", 0.9304, 0.3159, 0.6909], ["O", 0.5223, 0.3749, 0.9168], ["Y", 0.0542, 0.458, 0.794], ["Y", 0.0599, 0.4819, 0.6612], ["Y", 0.3736, 0.4362, 0.6656], ["O", 0.3108, 0.2348, 0.9617], ["O", 0.9265, 0.2281, 0.773], ["O", 0.6419, 0.2751, 0.6428], ["Dy", 0.8166, 0.0099, 0.8642], ["O", 0.2506, 0.218, 0.8516], ["O", 0.2943, 0.6238, 0.6438], ["O", 0.8699, 0.0344, 0.9126], ["O", 0.8167, 0.305, 0.9124], ["O", 0.9629, 0.2195, 0.8537], ["O", 0.5047, 0.676, 0.9222], ["O", 0.637, 0.3066, 0.9603], ["O", 0.4848, 0.6536, 0.691], ["Dy", 0.8489, 0.3401, 0.8646], ["O", 0.0315, 0.5459, 0.7521], ["O", 0.9819, 0.9546, 0.8462], ["O", 0.8548, 0.1781, 0.6408], ["O", 0.5057, 0.3307, 0.8173], ["O", 0.6008, 0.6243, 0.8334], ["Dy", 0.0341, 0.7955, 0.6682], ["O", 0.3289, 0.2265, 0.6415], ["Y", 0.7213, 0.4713, 0.8017], ["Dy", 0.4851, 0.0198, 0.7399], ["Dy", 0.4137, 0.8092, 0.9367], ["O", 0.3601, 0.4191, 0.7521], ["O", 0.9723, 0.9511, 0.6448], ["Dy", 0.7262, 0.1019, 0.935], ["Y", 0.0718, 0.7972, 0.9296], ["O", 0.6826, 0.1208, 0.8503], ["O", 0.3846, 0.2993, 0.6996], ["O", 0.7375, 0.4693, 0.8702], ["O", 0.0324, 0.7671, 0.8804], ["O", 0.7076, 0.3869, 0.7059], ["O", 0.1345, 0.6647, 0.8158], ["Dy", 0.7469, 0.8131, 0.9294], ["Y", 0.4063, 0.4701, 0.8001], ["N", 0.1932, 0.3971, 0.8154], ["Y", 0.6889, 0.7688, 0.6692], ["Y", 0.3626, 0.8063, 0.8036], ["O", 0.8177, 0.6942, 0.6845], ["O", 0.7359, 0.7924, 0.8819]]}, "structure_after_r2scan": {"lattice_angstrom": [[9.567, 5.524, 0.0], [-9.567, 5.524, 0.0], [0.0, 0.0, 46.525]], "sites_fractional": [["Ga", 0.9891, 0.5113, 0.6013], ["Ga", 0.1838, 0.8414, 0.6053], ["Ga", 0.0004, 0.9899, 0.605], ["Ga", 0.1644, 0.3303, 0.6055], ["Ga", 0.3274, 0.6531, 0.6047], ["Ga", 0.3355, 0.1744, 0.6044], ["Ga", 0.5167, 0.5033, 0.6051], ["Ga", 0.6674, 0.8304, 0.5953], ["Ga", 0.5077, 0.9908, 0.6058], ["Ga", 0.6589, 0.3146, 0.6029], ["Ga", 0.8457, 0.6534, 0.6035], ["Ga", 0.8367, 0.1681, 0.6025], ["N", 0.1697, 0.6692, 0.5897], ["N", 0.3462, 0.0081, 0.5909], ["N", 0.1604, 0.1621, 0.5904], ["N", 0.338, 0.4924, 0.5911], ["N", 0.4942, 0.8202, 0.5888], ["N", 0.5029, 0.3331, 0.589], ["N", 0.6818, 0.6696, 0.5889], ["N", 0.8378, 0.9985, 0.5895], ["N", 0.6663, 0.1545, 0.5885], ["N", 0.8177, 0.4841, 0.5859], ["N", 0.0082, 0.8285, 0.5906], ["N", 0.0037, 0.3429, 0.5905], ["Ga", 0.1676, 0.6679, 0.5477], ["Ga", 0.3357, 0.002, 0.5485], ["Ga", 0.1661, 0.1665, 0.5482], ["Ga", 0.334, 0.4985, 0.5486], ["Ga", 0.4969, 0.8321, 0.5468], ["Ga", 0.5006, 0.3333, 0.5477], ["Ga", 0.6684, 0.6646, 0.5467], ["Ga", 0.8361, 0.0018, 0.5468], ["Ga", 0.666, 0.1653, 0.5473], ["Ga", 0.8308, 0.4977, 0.5457], ["Ga", 0.0014, 0.8327, 0.5481], ["Ga", 0.0016, 0.3357, 0.548], ["N", 0.0, 0.5, 0.5335], ["N", 0.1667, 0.8333, 0.5335], ["N", 0.0, 0.0, 0.5335], ["N", 0.1667, 0.3333, 0.5335], ["N", 0.3333, 0.6667, 0.5335], ["N", 0.3333, 0.1667, 0.5335], ["N", 0.5, 0.5, 0.5335], ["N", 0.6667, 0.8333, 0.5335], ["N", 0.5, 0.0, 0.5335], ["N", 0.6667, 0.3333, 0.5335], ["N", 0.8333, 0.6667, 0.5335], ["N", 0.8333, 0.1667, 0.5335], ["Ga", 0.0, 0.5, 0.4914], ["Ga", 0.1667, 0.8333, 0.4914], ["Ga", 0.0, 0.0, 0.4914], ["Ga", 0.1667, 0.3333, 0.4914], ["Ga", 0.3333, 0.6667, 0.4914], ["Ga", 0.3333, 0.1667, 0.4914], ["Ga", 0.5, 0.5, 0.4914], ["Ga", 0.6667, 0.8333, 0.4914], ["Ga", 0.5, 0.0, 0.4914], ["Ga", 0.6667, 0.3333, 0.4914], ["Ga", 0.8333, 0.6667, 0.4914], ["Ga", 0.8333, 0.1667, 0.4914], ["N", 0.1667, 0.6667, 0.4777], ["N", 0.3333, 1.0, 0.4777], ["N", 0.1667, 0.1667, 0.4777], ["N", 0.3333, 0.5, 0.4777], ["N", 0.5, 0.8333, 0.4777], ["N", 0.5, 0.3333, 0.4777], ["N", 0.6667, 0.6667, 0.4777], ["N", 0.8333, 1.0, 0.4777], ["N", 0.6667, 0.1667, 0.4777], ["N", 0.8333, 0.5, 0.4777], ["N", 0.0, 0.8333, 0.4777], ["N", 1.0, 0.3333, 0.4777], ["Ga", 0.1667, 0.6667, 0.4356], ["Ga", 0.3333, 1.0, 0.4356], ["Ga", 0.1667, 0.1667, 0.4356], ["Ga", 0.3333, 0.5, 0.4356], ["Ga", 0.5, 0.8333, 0.4356], ["Ga", 0.5, 0.3333, 0.4356], ["Ga", 0.6667, 0.6667, 0.4356], ["Ga", 0.8333, 1.0, 0.4356], ["Ga", 0.6667, 0.1667, 0.4356], ["Ga", 0.8333, 0.5, 0.4356], ["Ga", 0.0, 0.8333, 0.4356], ["Ga", 1.0, 0.3333, 0.4356], ["N", 0.0, 0.5, 0.4218], ["N", 0.1667, 0.8333, 0.4218], ["N", 0.0, 0.0, 0.4218], ["N", 0.1667, 0.3333, 0.4218], ["N", 0.3333, 0.6667, 0.4218], ["N", 0.3333, 0.1667, 0.4218], ["N", 0.5, 0.5, 0.4218], ["N", 0.6667, 0.8333, 0.4218], ["N", 0.5, 0.0, 0.4218], ["N", 0.6667, 0.3333, 0.4218], ["N", 0.8333, 0.6667, 0.4218], ["N", 0.8333, 0.1667, 0.4218], ["Ga", 0.0, 0.5, 0.3798], ["Ga", 0.1667, 0.8333, 0.3798], ["Ga", 0.0, 0.0, 0.3798], ["Ga", 0.1667, 0.3333, 0.3798], ["Ga", 0.3333, 0.6667, 0.3798], ["Ga", 0.3333, 0.1667, 0.3798], ["Ga", 0.5, 0.5, 0.3798], ["Ga", 0.6667, 0.8333, 0.3798], ["Ga", 0.5, 0.0, 0.3798], ["Ga", 0.6667, 0.3333, 0.3798], ["Ga", 0.8333, 0.6667, 0.3798], ["Ga", 0.8333, 0.1667, 0.3798], ["N", 0.1667, 0.6667, 0.366], ["N", 0.3333, 1.0, 0.366], ["N", 0.1667, 0.1667, 0.366], ["N", 0.3333, 0.5, 0.366], ["N", 0.5, 0.8333, 0.366], ["N", 0.5, 0.3333, 0.366], ["N", 0.6667, 0.6667, 0.366], ["N", 0.8333, 1.0, 0.366], ["N", 0.6667, 0.1667, 0.366], ["N", 0.8333, 0.5, 0.366], ["N", 0.0, 0.8333, 0.366], ["N", 1.0, 0.3333, 0.366], ["H", 0.3333, 1.0, 0.3441], ["H", 0.1667, 0.1667, 0.3441], ["H", 0.3333, 0.5, 0.3441], ["H", 0.5, 0.8333, 0.3441], ["H", 0.6667, 0.6667, 0.3441], ["H", 0.6667, 0.1667, 0.3441], ["H", 0.8333, 0.5, 0.3441], ["H", 0.0, 0.8333, 0.3441], ["H", 1.0, 0.3333, 0.3441], ["Ga", 0.9975, 0.5117, 0.9961], ["Ga", 0.1789, 0.8368, 0.9992], ["Ga", 0.9881, 0.9898, 0.0001], ["Ga", 0.1737, 0.3608, 0.997], ["Ga", 0.3156, 0.6455, 0.9986], ["Ga", 0.3216, 0.178, 0.9994], ["Ga", 0.5021, 0.5032, 0.0085], ["Ga", 0.6606, 0.8473, 0.999], ["Ga", 0.4978, 0.0056, 0.9968], ["Ga", 0.6613, 0.3286, 0.9984], ["Ga", 0.8385, 0.6738, 0.0035], ["Ga", 0.8492, 0.177, 0.9998], ["N", 0.1628, 0.666, 0.0142], ["N", 0.3361, 0.0144, 0.0125], ["N", 0.152, 0.172, 0.0122], ["N", 0.3389, 0.5012, 0.0178], ["N", 0.4843, 0.8293, 0.0119], ["N", 0.4981, 0.3339, 0.0143], ["N", 0.6698, 0.6771, 0.0116], ["N", 0.8299, 0.0023, 0.0146], ["N", 0.6711, 0.1661, 0.0122], ["N", 0.8258, 0.5004, 0.0127], ["N", 0.0079, 0.8339, 0.0144], ["N", 0.0041, 0.3495, 0.0134], ["Ga", 0.1654, 0.6658, 0.0553], ["Ga", 0.3343, 0.0021, 0.0548], ["Ga", 0.1641, 0.1683, 0.0546], ["Ga", 0.3314, 0.4998, 0.0581], ["Ga", 0.4958, 0.8324, 0.0544], ["Ga", 0.4997, 0.3308, 0.0565], ["Ga", 0.6685, 0.6702, 0.0566], ["Ga", 0.8333, 0.0012, 0.0559], ["Ga", 0.6673, 0.1654, 0.0546], ["Ga", 0.8333, 0.4986, 0.0553], ["Ga", 0.0031, 0.8346, 0.0563], ["Ga", 0.0012, 0.3362, 0.055], ["N", 0.0, 0.5, 0.0696], ["N", 0.1667, 0.8333, 0.0696], ["N", 0.0, 0.0, 0.0696], ["N", 0.1667, 0.3333, 0.0696], ["N", 0.3333, 0.6667, 0.0696], ["N", 0.3333, 0.1667, 0.0696], ["N", 0.5, 0.5, 0.0696], ["N", 0.6667, 0.8333, 0.0696], ["N", 0.5, 0.0, 0.0696], ["N", 0.6667, 0.3333, 0.0696], ["N", 0.8333, 0.6667, 0.0696], ["N", 0.8333, 0.1667, 0.0696], ["Ga", 0.0, 0.5, 0.1116], ["Ga", 0.1667, 0.8333, 0.1116], ["Ga", 0.0, 0.0, 0.1116], ["Ga", 0.1667, 0.3333, 0.1116], ["Ga", 0.3333, 0.6667, 0.1116], ["Ga", 0.3333, 0.1667, 0.1116], ["Ga", 0.5, 0.5, 0.1116], ["Ga", 0.6667, 0.8333, 0.1116], ["Ga", 0.5, 0.0, 0.1116], ["Ga", 0.6667, 0.3333, 0.1116], ["Ga", 0.8333, 0.6667, 0.1116], ["Ga", 0.8333, 0.1667, 0.1116], ["N", 0.1667, 0.6667, 0.1254], ["N", 0.3333, 1.0, 0.1254], ["N", 0.1667, 0.1667, 0.1254], ["N", 0.3333, 0.5, 0.1254], ["N", 0.5, 0.8333, 0.1254], ["N", 0.5, 0.3333, 0.1254], ["N", 0.6667, 0.6667, 0.1254], ["N", 0.8333, 1.0, 0.1254], ["N", 0.6667, 0.1667, 0.1254], ["N", 0.8333, 0.5, 0.1254], ["N", 0.0, 0.8333, 0.1254], ["N", 1.0, 0.3333, 0.1254], ["Ga", 0.1667, 0.6667, 0.1675], ["Ga", 0.3333, 1.0, 0.1675], ["Ga", 0.1667, 0.1667, 0.1675], ["Ga", 0.3333, 0.5, 0.1675], ["Ga", 0.5, 0.8333, 0.1675], ["Ga", 0.5, 0.3333, 0.1675], ["Ga", 0.6667, 0.6667, 0.1675], ["Ga", 0.8333, 1.0, 0.1675], ["Ga", 0.6667, 0.1667, 0.1675], ["Ga", 0.8333, 0.5, 0.1675], ["Ga", 0.0, 0.8333, 0.1675], ["Ga", 1.0, 0.3333, 0.1675], ["N", 0.0, 0.5, 0.1812], ["N", 0.1667, 0.8333, 0.1812], ["N", 0.0, 0.0, 0.1812], ["N", 0.1667, 0.3333, 0.1812], ["N", 0.3333, 0.6667, 0.1812], ["N", 0.3333, 0.1667, 0.1812], ["N", 0.5, 0.5, 0.1812], ["N", 0.6667, 0.8333, 0.1812], ["N", 0.5, 0.0, 0.1812], ["N", 0.6667, 0.3333, 0.1812], ["N", 0.8333, 0.6667, 0.1812], ["N", 0.8333, 0.1667, 0.1812], ["Ga", 0.0, 0.5, 0.2233], ["Ga", 0.1667, 0.8333, 0.2233], ["Ga", 0.0, 0.0, 0.2233], ["Ga", 0.1667, 0.3333, 0.2233], ["Ga", 0.3333, 0.6667, 0.2233], ["Ga", 0.3333, 0.1667, 0.2233], ["Ga", 0.5, 0.5, 0.2233], ["Ga", 0.6667, 0.8333, 0.2233], ["Ga", 0.5, 0.0, 0.2233], ["Ga", 0.6667, 0.3333, 0.2233], ["Ga", 0.8333, 0.6667, 0.2233], ["Ga", 0.8333, 0.1667, 0.2233], ["N", 0.1667, 0.6667, 0.237], ["N", 0.3333, 1.0, 0.237], ["N", 0.1667, 0.1667, 0.237], ["N", 0.3333, 0.5, 0.237], ["N", 0.5, 0.8333, 0.237], ["N", 0.5, 0.3333, 0.237], ["N", 0.6667, 0.6667, 0.237], ["N", 0.8333, 1.0, 0.237], ["N", 0.6667, 0.1667, 0.237], ["N", 0.8333, 0.5, 0.237], ["N", 0.0, 0.8333, 0.237], ["N", 1.0, 0.3333, 0.237], ["H", 0.3333, 1.0, 0.259], ["H", 0.1667, 0.1667, 0.259], ["H", 0.3333, 0.5, 0.259], ["H", 0.5, 0.8333, 0.259], ["H", 0.6667, 0.6667, 0.259], ["H", 0.6667, 0.1667, 0.259], ["H", 0.8333, 0.5, 0.259], ["H", 0.0, 0.8333, 0.259], ["H", 1.0, 0.3333, 0.259], ["O", 0.9115, 0.1998, 0.9615], ["O", 0.1583, 0.9188, 0.704], ["Y", 0.0316, 0.405, 0.931], ["Dy", 0.7178, 0.4764, 0.6642], ["O", 0.0531, 0.4759, 0.8823], ["N", 0.2692, 0.9318, 0.8349], ["Y", 0.8378, 0.3441, 0.733], ["Y", 0.1462, 0.7352, 0.7319], ["Y", 0.1635, 0.3504, 0.8671], ["Dy", 0.9804, 0.1305, 0.6697], ["Dy", 0.8208, 0.689, 0.8576], ["O", 0.4486, 0.6782, 0.7876], ["Y", 0.0752, 0.8371, 0.8032], ["O", 0.2313, 0.8837, 0.6446], ["O", 0.7784, 0.9754, 0.8125], ["N", 0.244, 0.5133, 0.9656], ["O", 0.5725, 0.9289, 0.9023], ["O", 0.3858, 0.4608, 0.8796], ["O", 0.2234, 0.831, 0.9617], ["Y", 0.3997, 0.1348, 0.9337], ["O", 0.6774, 0.8221, 0.749], ["Y", 0.0552, 0.1077, 0.9368], ["O", 0.3885, 0.7573, 0.8494], ["O", 0.8359, 0.3641, 0.8177], ["Dy", 0.3201, 0.093, 0.6775], ["Dy", 0.2085, 0.1829, 0.7422], ["Dy", 0.361, 0.1052, 0.7982], ["O", 0.1597, 0.0001, 0.9183], ["O", 0.8495, 0.6903, 0.8094], ["O", 0.4612, 0.0276, 0.6912], ["O", 0.6108, 0.5456, 0.7709], ["N", 0.9338, 0.5816, 0.6374], ["O", 0.8245, 0.6622, 0.9314], ["Y", 0.8235, 0.0301, 0.7343], ["Y", 0.0399, 0.1366, 0.815], ["Dy", 0.5436, 0.3749, 0.7378], ["O", 0.4098, 0.1213, 0.8863], ["O", 0.5381, 0.9454, 0.6429], ["O", 0.2701, 0.7947, 0.9034], ["Y", 0.3561, 0.8019, 0.6732], ["Y", 0.3634, 0.4349, 0.9306], ["Dy", 0.6826, 0.1322, 0.6735], ["N", 0.1508, 0.3095, 0.9156], ["O", 0.646, 0.8804, 0.9611], ["O", 0.6877, 0.1138, 0.727], ["O", 0.1248, 0.6587, 0.6871], ["O", 0.5071, 0.0114, 0.7883], ["N", 0.5731, 0.5477, 0.6439], ["Y", 0.4624, 0.6511, 0.7402], ["Y", 0.1599, 0.6833, 0.8627], ["O", 0.6812, 0.3266, 0.766], ["O", 0.2354, 0.8581, 0.771], ["Y", 0.4711, 0.329, 0.8667], ["O", 0.3965, 0.1568, 0.7497], ["O", 0.5016, 0.0175, 0.9563], ["O", 0.9694, 0.5362, 0.9574], ["O", 0.1461, 0.3344, 0.6465], ["Y", 0.5034, 0.6749, 0.8722], ["Y", 0.7283, 0.4408, 0.9246], ["O", 0.9377, 0.9139, 0.9637], ["Dy", 0.7226, 0.1377, 0.8018], ["O", 0.0302, 0.1227, 0.7148], ["O", 0.3645, 0.7804, 0.726], ["N", 0.1431, 0.0627, 0.7852], ["Y", 0.1661, 0.9984, 0.8696], ["Y", 0.4587, 0.9725, 0.8682], ["Dy", 0.6878, 0.7575, 0.7943], ["O", 0.7649, 0.9783, 0.6866], ["O", 0.9183, 0.3107, 0.6907], ["O", 0.5051, 0.3558, 0.9162], ["Y", 0.0361, 0.4432, 0.7938], ["Y", 0.0503, 0.4739, 0.6612], ["Y", 0.3658, 0.4286, 0.6661], ["O", 0.299, 0.2191, 0.9614], ["O", 0.9036, 0.2189, 0.7709], ["O", 0.6455, 0.2763, 0.6422], ["Dy", 0.7973, 0.9947, 0.8643], ["O", 0.2316, 0.201, 0.8518], ["O", 0.2911, 0.6226, 0.6438], ["O", 0.8563, 0.0196, 0.9125], ["O", 0.8028, 0.2916, 0.9124], ["O", 0.9471, 0.2036, 0.855], ["O", 0.4957, 0.662, 0.9222], ["O", 0.6264, 0.3022, 0.9605], ["O", 0.4745, 0.6306, 0.6933], ["Dy", 0.8338, 0.3254, 0.8645], ["O", 0.0184, 0.5339, 0.7518], ["O", 0.9653, 0.9373, 0.8463], ["O", 0.8492, 0.1746, 0.6409], ["O", 0.4881, 0.3164, 0.8171], ["O", 0.5877, 0.6123, 0.8335], ["Dy", 0.0257, 0.789, 0.6679], ["O", 0.3302, 0.2237, 0.6418], ["Y", 0.7041, 0.4585, 0.8019], ["Dy", 0.4702, 0.0096, 0.7395], ["Dy", 0.407, 0.7968, 0.9368], ["O", 0.3446, 0.4093, 0.7533], ["O", 0.9861, 0.9588, 0.6449], ["Dy", 0.7162, 0.0884, 0.9346], ["Y", 0.0635, 0.7746, 0.9288], ["O", 0.6672, 0.1061, 0.8502], ["O", 0.3658, 0.2891, 0.7006], ["O", 0.7204, 0.4543, 0.8698], ["O", 0.0183, 0.7494, 0.8798], ["O", 0.693, 0.3813, 0.7058], ["O", 0.1173, 0.6506, 0.8153], ["Dy", 0.7363, 0.7989, 0.9293], ["Y", 0.3903, 0.458, 0.8009], ["N", 0.1759, 0.3838, 0.8156], ["Y", 0.672, 0.7569, 0.6723], ["Y", 0.3467, 0.7935, 0.8036], ["O", 0.8112, 0.6904, 0.6842], ["O", 0.7224, 0.7773, 0.8821]]}, "definitions": "The barrier for holes is the channel's valence edge less the insulator's, and that for electrons is the insulator's conduction edge less the channel's. By our own rule, the glass's valence edge passes over one filled level for every 20 anions, which in oxides usually puts it 0.2 to 0.7 eV under the highest, and with nitrogen can put it further. Its conduction edge passes over up to as many empty levels that are spread over fewer than ten atoms.", "run_times": ["r²SCAN and HSE06 on the channel's crystal in our DFT code (4 atoms): 11 s on 16 vCPUs (Intel Xeon).", "melt, quench and vibrations of the glass with PET-MAD, 6 runs (97 atoms): 1,072 to 1,913 s each on 4 vCPUs (AMD EPYC, Intel Xeon).", "r²SCAN relaxation of the glass in our DFT code, 6 runs (97 atoms): 138 to 640 s each on 16 vCPUs (AMD EPYC, Intel Xeon).", "levels of the glass in our DFT code, once with HSE06 and twice with dielectric-dependent PBE0, 6 runs (97 atoms): 222 to 451 s each on 16 vCPUs (AMD EPYC, Intel Xeon).", "melt and quench of the insulator on the channel with PET-MAD, 10 runs (281 atoms): 1,366 to 1,872 s each on 16 vCPUs (AMD EPYC, Intel Xeon).", "r²SCAN relaxation of the stack in our DFT code, 10 runs (371 atoms): 379 to 1,293 s each on 16 vCPUs (AMD EPYC, Intel Xeon)."]}